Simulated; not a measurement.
{"formula": "Ag5(PO4)Se", "space_group": "P4/nmm", "property": "dielectric response", "method": {"name": "r²SCAN perturbation theory, at 0 K", "program": "dft"}, "notes": ["In our tests on crystals that have gaps under 1.5 eV and no Pb or Bi, the electronic permittivity was up to 40% off.", "The indices and the reflectance, at normal incidence, hold well below the gap and above the vibrations, and the polarisability is by Clausius and Mossotti's relation. A single permittivity is a mean over directions, and the single index and the reflectance follow from the mean electronic permittivity. The principal indices are listed lowest first, and the birefringence is their spread.", "Tensors have x along a and y in the plane of a and b, and a Born tensor is that of the atom at its site's listed position, with a row for each direction of the field. An element's sites are numbered in the structure's order.", "The listed frequencies are harmonic, at Γ and transverse, with each degenerate set given once. Stability away from Γ wasn't calculated.", "The remaining notes are on the crystal's structure and ground state.", "r²SCAN puts Cu's and Ag's filled d levels too high, so such a compound's gap is typically 0.8 to 1.5 eV too narrow, and can close."], "caution": "Some of these results are doubtful; see the notes after them.", "structure": {"origin_choice": 2, "cell": {"a": 6.872, "c": 7.29}, "sites": [["Ag", "2c", 0.25, 0.25, 0.0308], ["Ag", "8j", 0.032, 0.032, 0.3053], ["P", "2a", 0.75, 0.25, 0], ["O", "8i", 0.25, 0.5656, 0.8775], ["Se", "2c", 0.25, 0.25, 0.5082]], "relaxed_in": "r²SCAN", "starting_structure": "a calculated one from the Materials Project"}, "values": {"static_permittivity": 13.5, "electronic_permittivity": 6.21, "ionic_permittivity": 7.34, "refractive_index": 2.49, "principal_refractive_indices": [2.341, 2.565, 2.565], "birefringence": 0.224, "reflectance_below_the_gap": 0.183, "electronic_polarisability_Å3_per_formula_unit": 26.1, "static_permittivity_tensor": [[15.1, 0, 0], [0, 15.1, 0], [0, 0, 10.4]], "electronic_permittivity_tensor": [[6.58, 0, 0], [0, 6.58, 0], [0, 0, 5.48]], "born_charges_e": [{"site": "Ag1", "mean": 1.48, "tensor": [[1.41, 0, 0], [0, 1.41, 0], [0, 0, 1.63]]}, {"site": "Ag2", "mean": 1.25, "tensor": [[1.32, 0.23, 0.2], [0.23, 1.32, 0.2], [0.21, 0.21, 1.12]]}, {"site": "P", "mean": 3.56, "tensor": [[3.58, 0, 0], [0, 3.58, 0], [0, 0, 3.51]]}, {"site": "O", "mean": -2.12, "tensor": [[-1.82, 0, 0], [0, -2.37, -0.69], [0, -0.49, -2.17]]}, {"site": "Se", "mean": -1.58, "tensor": [[-1.9, 0, 0], [0, -1.9, 0], [0, 0, -0.95]]}], "infrared_active_frequencies_cm-1": [52, 60, 79, 90, 110, 163, 180, 184, 216, 222, 541, 542, 970, 1000], "permittivity_that_each_adds": [2.17, 1.11, 0.8, 0.03, 0.0, 0.23, 1.74, 0.01, 0.62, 0.03, 0.18, 0.09, 0.21, 0.1], "other_optical_frequencies_cm-1": [33, 37, 48, 50, 55, 66, 72, 76, 81, 93, 97, 99, 107, 115, 125, 162, 172, 190, 195, 203, 240, 292, 412, 430, 442, 471, 527, 548, 903, 911, 951, 974], "highest_polar_longitudinal_frequency_cm-1": 1029}, "ground_state": {"method": "r²SCAN", "program": "dft", "energy_above_hull_meV_per_atom": 0, "magnetic_order": "none"}, "notes_on_the_results": {"notes": ["The k-mesh may be coarse for the vibrations. It wasn't refined further, since a small error in their forces would change the static permittivity by under 4%.", "The least direct gap is only 0.97 eV in r²SCAN, whose gaps are usually too narrow, so the electronic permittivity and the figures that grow with it may be too large. In our tests r²SCAN's ε∞ was 7% above measurement in GaAs, but 29% in Cu₂O, whose band edge has d states.", "Of the 7.34 that the ions add to the mean permittivity, 2.17 comes from the vibration at 52 cm⁻¹ (kinetic energy 75% Ag and 23% Se), 1.74 from that at 180 cm⁻¹ (53% O, 26% P and 20% Ag) and 1.11 from that at 60 cm⁻¹ (94% Ag). The polar vibrations' mean frequency, weighted by what each adds and taken over inverse squares, is 75 cm⁻¹.", "The lowest optical vibration's kinetic energy is 99% Ag, and the highest one's 58% O and 42% P.", "The structure's symmetry forbids piezoelectricity."], "on_the_method": {"known_error": "In our tests against measurements, in r²SCAN, electronic permittivities over 5, in transition metals' compounds, were typically 16% too high (12 crystals), and static ones under 20 in those compounds were 13% off (10, mostly measured at room temperature)."}}, "run_times": {"this_property": ["r²SCAN DFPT Γ-point phonons, permittivity and Born charges with their ground state (22 atoms, 5×5×5 k-mesh, 8×8×8 k-mesh for the density and further k-points of its own for the field's response): 18 s on one H100 GPU."]}}